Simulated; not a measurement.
{"fragment": "CNH2", "formula": "CH2N", "face": "RhAl(110)", "about": "Part of a network of reactions for the thermal atomic layer deposition of RhAl on itself. The slab was cut from the crystal at rev-vdW-DF2's lattice (a = 2.990 Å), and is 6.4 Å thick, with its lowest 50% of atoms held and Al and Rh outermost. In rev-vdW-DF2 it had the lowest surface energy of 8 endings of 5 low-index faces that aren't polar, each in its smallest cell, at chemical potentials midway between those of the film's equilibria with its two neighbouring solids. In rev-vdW-DF2's tests of this slab with Cl, CO and an adatom, a finer k-mesh than the energies' moved an energy of adsorption by up to 0.04 eV (2.3%), a wider cell (where the site was the same) by 0.009 eV (0.5%), and more held layers by 0.06 eV (3.7%), where the percentages are of those energies' mean size.", "method": "Plane-wave PAW DFT. rev-vdW-DF2 made the structures and vibrations, from starts that learned potentials proposed, and r²SCAN+rVV10, optB88-vdW and RPBE are single points on those structures. optB88-vdW is close kin to rev-vdW-DF2, so their agreement shows little, and RPBE has no dispersion, so it binds large fragments too weakly. A star marks what is adsorbed. Each fragment is alone in its cell on a clean face, where a film that grows is crowded and rough. Energies are electronic, with no zero-point energy unless they say so. The slab is Al32Rh32, with its lowest 32 atoms held, in a cell of 1.01 nm² by 22.5 Å, with a dipole correction. Its k-mesh is 2×2 shifted for structures and 3×3 for energies, which are extrapolated from a Gaussian smearing of 0.2 eV. Each energy had a search for lower electronic states. rev-vdW-DF2's also tested for a magnet, and the other methods have spin only where it found one. Free molecules and solids were relaxed in rev-vdW-DF2 too, in cells and meshes of their own, and each method has one cutoff for them and the slab. Atoms count as bonded within 1.22 times the sum of their covalent radii plus 0.1 Å, and hollows of different stacking aren't told apart. Wavenumbers are with the slab held still, so by the reduced mass the stretch of a bond to one of its atoms is too low, by up to about half where that atom is much the lighter.", "search": "The learned potential PET-MAD relaxed 40 starts, which were made by docking it at random sites. It then tried 16 changes to the lowest. Another learned potential relaxed 96 more starts. DFT relaxed 2 of the proposed structures.", "known_errors": ["Against 9 binding energies of H, O and small molecules on Ru, Rh and Ir, derived from measurements, the mean absolute error was 0.33 eV (29% of the mean size) in rev-vdW-DF2, 0.49 (43%) in r²SCAN+rVV10, 0.33 (29%) in optB88-vdW and 0.29 (25%) in RPBE. In rev-vdW-DF2, all of them were too strong. RPBE's error is mostly that of NH₃ and two alkanes, which it binds too weakly or not at all. In rev-vdW-DF2, 7 differences between them of over 0.2 eV (0.61 on average) were 25% off, and 100% had the right sign. So rev-vdW-DF2 missed our pass mark (0.2 eV and 25%, with differences under 50% off and 85% right in sign). Trends between faces are barely tested. No measured case had a halogen, a precursor or a large ligand, or was on Mo or a compound.", "A random 75 early fragments were searched again, about three times as hard and from another seed. In rev-vdW-DF2 that found a state over 0.1 eV lower (3% of a mean formation energy) in 6 of them, by at most 0.8 eV. The larger ones among them had had about 50 to 65 starts on PET-MAD, where later ones have 112."], "formation_energy_eV": {"reaction": "CH4(g) + NH3(g) → CNH2* + 2.5 H2(g)", "rev-vdW-DF2": 1.45, "r²SCAN+rVV10": 1.61, "optB88-vdW": 1.52, "RPBE": 2.06, "range": "0.61 eV, 37% of their mean size (0.16 eV without RPBE)", "signs": "agree"}, "in_rev-vdW-DF2": {"bonded": "C to 2 Rh", "bonds_to_the_slab_Å": {"C1–Rh(s)": [1.99, 1.99]}, "own_bonds_Å": {"C1–N2": 1.32, "N2–H3": 1.02, "N2–H4": 1.02}, "bader_charge_e": -0.21, "bader_charges_e": {"C1": 0.14, "N2": -1.17, "H3": 0.41, "H4": 0.41}, "work_function_eV": {"clean": 5.05, "with_it": 4.14}, "d_band_centre_of_the_bonded_atoms_when_clean_eV": -1.61, "largest_move_of_a_slab_atom_Å": 0.17, "wavenumbers_cm-1": "69 170 295 395 441 473 496 1079 1384 1558 3372 3484", "structure_Å": "C1 0.00 0.00 1.37; N2 0.00 0.00 2.69; H3 -0.51 -0.71 3.22; H4 0.50 0.71 3.22; Rh(s) 0.80 1.13 -0.06; Rh(s) -0.80 -1.13 -0.06"}, "run_times": ["a search for a fragment's poses with the learned potential PET-MAD (68 atoms): 103 s on 16 vCPUs (AMD EPYC).", "relaxations with a learned potential, and not DFT (68 atoms): 12 s on one shared H100.", "rev-vdW-DF2 relaxation of a slab, 3 runs (64 to 68 atoms): 21 to 146 s each on 16 vCPUs (AMD EPYC, Intel Xeon).", "rev-vdW-DF2 single point on a slab, with a search for lower electronic states, 3 runs (64 to 68 atoms): 12 to 472 s each on 16 vCPUs (AMD EPYC, Intel Xeon).", "r²SCAN+rVV10 single point on a slab, with a search for lower electronic states, 2 runs (64 to 68 atoms): 55 to 69 s each on 16 vCPUs (AMD EPYC).", "optB88-vdW single point on a slab, with a search for lower electronic states, 2 runs (64 to 68 atoms): 19 to 63 s each on 16 vCPUs (AMD EPYC).", "RPBE single point on a slab, with a search for lower electronic states, 2 runs (64 to 68 atoms): 16 to 59 s each on 16 vCPUs (AMD EPYC, Intel Xeon).", "rev-vdW-DF2 force constants of an adsorbate by finite differences in the DFT code (68 atoms): 283 s on 16 vCPUs (AMD EPYC)."]}